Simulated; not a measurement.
{"formula": "Rb3NbTe2Se2", "space_group": "Fmm2", "property": "effective masses", "method": {"name": "r²SCAN+rVV10 without spin–orbit coupling or phonons, as the bare bands' conductivity masses, averaged over each edge's carriers at 300 K", "program": "The DFT code and BoltzTraP2 26.3.1", "known_error": "In our tests against HSE06 with spin–orbit coupling, r²SCAN's mean masses were 8% off for the electrons of 12 semiconductors and 13% off for the holes of nine, which were mostly too light."}, "notes": ["A carrier's mass is the harmonic mean over directions.", "The distance to the next band is the least at one k-point, among the states within 0.1 eV of the edge.", "Spin–orbit coupling on its heavy atoms can change the masses markedly.", "Coordinates of k are in the reciprocal axes of the conventional cell.", "The remaining notes are on the crystal's structure and ground state.", "The gap in r²SCAN+rVV10 is typically 20 to 30% too narrow, by our tests."], "structure": {"cell": {"a": 11.036, "b": 12.873, "c": 8.757}, "sites": [["Rb", "4a", 0, 0, 0], ["Rb", "8b", 0.25, 0.25, 0.094], ["Nb", "4a", 0, 0, 0.5136], ["Te", "8c", 0, 0.1721, 0.3461], ["Se", "8d", 0.175, 0, 0.6728]], "relaxed_in": "r²SCAN+rVV10", "starting_structure": "a calculated one from the Open Quantum Materials Database"}, "values": {"electron_mass_mₑ": 1.1, "electron_masses_by_direction_mₑ": {"along b": 0.72, "along a": 1.3, "along c": 1.7}, "electron_density_of_states_mass_mₑ": 1.1, "effective_density_of_conduction_states_at_300_K_per_cm3": 3e+19, "conduction_bottom_at": "zone-boundary point k = (0, 0, 1)", "distance_to_the_next_conduction_band_eV": 0.11, "hole_mass_mₑ": 1.1, "hole_masses_by_direction_mₑ": {"along b": 0.65, "along c": 1.1, "along a": 3.2}, "hole_density_of_states_mass_mₑ": 1.2, "effective_density_of_valence_states_at_300_K_per_cm3": 3.3e+19, "valence_top_at": "zone-boundary point k = (0, 0, 1)", "distance_to_the_next_valence_band_eV": 0.11}, "ground_state": {"method": "r²SCAN+rVV10", "program": "dft", "energy_above_hull_meV_per_atom": 30, "magnetic_order": "none"}, "run_times": {"this_property": ["r²SCAN+rVV10 single point with band energies (8 atoms, 32 k-points, bands at 42 k-points): 35 s on 4 vCPUs (Intel Xeon).", "r²SCAN+rVV10 single point with band energies, 4 runs (8 atoms, 32 k-points): from 8 s (bands at 186 k-points) to 41 s (bands at 320 k-points) on 16 vCPUs, summing to 2.1 min.", "BoltzTraP2, band interpolation and Boltzmann transport (8 atoms, 5 bands, 341 irreducible k-points): 3 s on 4 vCPUs (AMD EPYC).", "Together these used 36 vCPU-minutes."]}}